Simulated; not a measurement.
{"step": "WOF3* → WOF2* + F*", "covered_by": "O*, 16 in the cell, or 12.9 a nm²", "face": "tetragonal WSi₂(112)", "about": "Part of a network of reactions for the thermal atomic layer deposition of WSi2 on itself. The slab was cut from the crystal at rev-vdW-DF2's lattice (a = 3.226, c = 7.858 Å), and is 8.4 Å thick, with its lowest 57% of atoms held and Si outermost. In rev-vdW-DF2 it had the lowest surface energy of 19 endings of 9 low-index faces that aren't polar, each in its smallest cell, at chemical potentials midway between those of the film's equilibria with its two neighbouring solids. In rev-vdW-DF2's tests of this slab with Cl, CO and an adatom, a finer k-mesh than the energies' moved an energy of adsorption by up to 0.005 eV (0.3%), a wider cell (where the site was the same) by 0.04 eV (2.4%), and more held layers by 0.09 eV (5.5%), where the percentages are of those energies' mean size. Its outer atoms shift off their symmetric places, in patterns that lie within 0.02 eV a cell of one another. The film is taken to be this form of the crystal, though it may grow in another, or be amorphous.", "method": "Plane-wave PAW DFT in our DFT code. rev-vdW-DF2 made the structures and vibrations, from starts that learned potentials proposed, and r²SCAN+rVV10, optB88-vdW and RPBE are single points on those structures. optB88-vdW is close kin to rev-vdW-DF2, so their agreement shows little. RPBE has no dispersion, so it binds large fragments too weakly, to the slab and to each other. A star marks what is adsorbed. Energies are electronic, with no zero-point energy unless they say so. PET-MAD ran with D3 dispersion. The slab is W24Si60, with its lowest 48 atoms held, in a cell of 1.24 nm² by 25 Å, with a dipole correction. Its k-mesh is 2×2 shifted for structures and 3×3 for energies, which are extrapolated from a Gaussian smearing of 0.2 eV. Each energy had a search for lower electronic states. rev-vdW-DF2's also tested for a magnet, and the other methods have spin only where it found one. In a bond or a structure the slab's atoms are marked (s) and the layer's (l), and z is from the slab's highest atom under the layer alone. Atoms count as bonded within 1.22 times the sum of their covalent radii plus 0.1 Å, and hollows of different stacking aren't told apart. Wavenumbers are with the slab held still, so by the reduced mass the stretch of a bond to one of its atoms is too low, by up to about half where that atom is much the lighter. The layer is held still too, so the stretch of a heavy atom's bond to one of its light atoms can be several times too low. The layer's copies are spectators, and whatever the equation names is added to them. Every structure has that same count, which stay whole on the slab but are arranged anew, and its energy is taken against the layer alone, as its own search arranged it, which needn't be the lowest way. What is added can squeeze the spectators into the rest of a small cell, which can cost more than on a wide face at this coverage. Only a metal atom that is added, bare or in a complex, may bond to spectators, and not if one of its ligands is their like. Any other bond to one counts as another species, and so as another step. Whether such a layer would form, or last at a process's temperature, isn't tested here. Each reactant and product is at its lowest found, in a cell of its own with the whole layer.", "the_layer_alone_in_rev-vdW-DF2": {"copies_by_their_bonds": {"O to 2 Si": 12, "O to 2 Si and 1 W": 3, "O to 1 Si and 1 W": 1}, "copies_under_a_slab_atom": 3, "it_rebuilds_the_face": "It moves atoms of the slab by up to about 1.7 Å."}, "search": "The learned potential PET-MAD began 18 scans and 40 guesses with the bonds half made, tried tops in 80 further arrangements of the spectators, and refined the lowest. DFT tried 1 of its lowest paths, and a lower one may exist. Moves between sites, of the spectators too, are taken to be faster than the step.", "known_errors": ["Against 15 barriers of small molecules on Ru, Rh, Ir and NiAl, derived from measurements (three are those of functionals that match molecular beams, one of them RPBE), the mean absolute error was 0.41 eV (46% of the mean size) in rev-vdW-DF2, 0.50 (55%) in r²SCAN+rVV10, 0.35 (39%) in optB88-vdW and 0.16 (18%) in RPBE. On average rev-vdW-DF2 put the 7 from the gas 0.56 eV (77%) too low, the 5 splittings on the surface 0.29 eV (31%) too low and the 3 recombinations 0.28 eV (22%) too high. In rev-vdW-DF2, 29 differences between them of over 0.2 eV (0.87 on average) were 58% off, and 86% had the right sign. So rev-vdW-DF2 missed our pass mark (0.2 eV and 25%, with differences under 50% off and 85% right in sign). RPBE met it. Trends between faces are barely tested. No measured case had a halogen, a precursor or a large ligand, or was on Mo or a silicide.", "In all 26 whole reactions that were checked against tabulated enthalpies (of metal halides, carbonyls and RuO₄), all four methods put the way from the gaseous precursor to the film too far uphill, by a mean 1.6 to 1.9 eV a molecule (47% to 57% of the mean size). Their spread doesn't show this error, and how it's shared among the steps is unknown.", "That check is of clean faces. Among spectators only two values were checked, water's binding among O on Ru and CO's barrier to burning among O on Rh (with 0.44 of a layer, against the measured 0.5), and the mean absolute error was 0.18 eV (20% of the mean size) in rev-vdW-DF2, 0.33 (37%) in r²SCAN+rVV10, 0.18 (21%) in optB88-vdW and 0.27 (30%) in RPBE. These are too few for a pass.", "A lower arrangement may exist. A fragment that is no step's reactant has seldom had such a start.", "Of 161 random states and tops on covered faces, a search twice as long from another seed found one lower by over 0.1 eV for 29 (18%), by 1.12 eV at most, and only a higher one for 25. It found one for 1 of the 2 that had none.", "In 14 random cases with no spin in the narrower cells, VASP's r²SCAN+rVV10 gave the saddles' heights over their two ends within 0.008 eV of this program's on average (1.0% of their mean size), and 0.04 eV at worst."], "outcome": "The top is a saddle that was converged on DFT's forces, with a negative curvature along its mode. DFT relaxations from its two sides gave the structures before and after it. Those could stop at 0.05 eV/Å, so either may be a shelf and no true minimum.", "top_above_the_reactants_eV": {"covered": {"rev-vdW-DF2": 0.03, "r²SCAN+rVV10": 0.03, "optB88-vdW": 0.02, "RPBE": 0.0, "range": "0.03 eV, of values near zero (0.01 eV without RPBE)"}}, "rates": {"about": "By transition-state theory, at kT/h over the highest in free energy of the top and the two sides, with no tunnelling, diffusion or count of equivalent paths. Where two fragments meet, a constant is per site, and is to be multiplied by both coverages. The adsorbate's atoms vibrate harmonically on a rigid slab, with imaginary modes and those under 50 cm⁻¹ raised to that, which understates the entropy of what is loosely bound. They leave out the layer's own vibrations and the entropy of its arrangements. The products apart have no energy here, so no rise to them is counted.", "°C": [200, 300, 400], "forward": {"rev-vdW-DF2_zero_point_change_to_the_top_eV": -0.01, "rev-vdW-DF2_prefactor_over_the_top_at_300_°C_per_s": "4.0e+12", "log10_rate_constant_per_s": {"rev-vdW-DF2": [12.3, 12.4, 12.4], "r²SCAN+rVV10": [12.4, 12.4, 12.5], "optB88-vdW": [12.4, 12.5, 12.5], "RPBE": [12.6, 12.6, 12.7], "range": [0.3, 0.2, 0.3], "range_without_RPBE": [0.1, 0.1, 0.1]}}}, "in_rev-vdW-DF2": {"apart": {"WOF3*": "W to 5 Si and 1 W; F to 1 Si (×2); O to 2 Si", "F*": "F to 1 Si"}, "along_the_path": {"before": {"eV_against_the_top_on_the_structures_mesh": -0.03, "parting_W1–F2_Å": 2.28, "bonded": "W to 5 Si and 1 W; F to 1 Si (×2); O to 2 Si"}, "top": {"eV_against_the_top_on_the_structures_mesh": 0.0, "parting_W1–F2_Å": 2.52, "bonded": "W to 5 Si and 2 W; F to 1 Si (×2); O to 2 Si"}, "after": {"eV_against_the_top_on_the_structures_mesh": -0.53, "parting_W1–F2_Å": 3.49, "bonded": "W to 4 Si and 2 W; F to 1 Si (×2); O to 2 Si"}}, "at_the_top": {"bonds_to_the_slab_Å": {"W1–Si(s)": [2.52, 2.66, 2.87, 3.02, 3.04], "W1–W(s)": [2.59, 3.33], "F2–Si(s)": [1.64], "F3–Si(s)": [1.68], "O5–Si(s)": [1.68, 1.72]}, "own_bonds_Å": {"W1–F2": 2.52, "W1–F3": 2.35, "W1–F4": 1.89, "W1–O5": 2.22}, "bader_charge_e": -2.64, "bader_charges_e": {"W1": 1.13, "F2": -0.82, "F3": -0.83, "F4": -0.57, "O5": -1.54}, "work_function_eV": {"the_layer_alone": 5.9, "with_it": 6.23}, "wavenumbers_cm-1": "24i 110 124 150 182 191 220 289 344 354 492 542 590 613 733", "to_the_nearest_spectators_Å": ["F2–O(l) 2.53", "F2–O(l) 2.56", "F3–O(l) 2.59"], "structure_Å": "W1 0.00 0.00 0.01; F2 0.08 -2.30 1.04; F3 -1.91 0.42 1.31; F4 0.69 -0.13 1.76; O5 0.69 2.03 0.62; Si(s) -0.78 -0.05 -2.53; W(s) -1.73 2.18 -1.80; W(s) 1.67 -0.89 -1.76; Si(s) -2.04 -1.62 -1.18; Si(s) 2.08 1.42 -0.11; Si(s) -2.94 0.80 0.04; Si(s) 1.20 -2.77 -0.07; Si(s) -0.28 3.28 -0.04; O(l) -1.86 -3.03 -0.42; O(l) 0.54 -4.25 -0.55; O(l) -4.38 1.03 0.82"}}, "notes": ["WOF2* has no energy on this layer, as no state was found in which both stay whole, with no bond between them that would count as another species.", "On the clean face's lowest proposed path DFT found no saddle, as it only falls towards the products, so there is no top to compare.", "Past the top further bonds part, to give WF* + 2 F* + O*, so the path doesn't end at the equation's products."], "doubts": ["Some of these results are doubtful; see the notes after them."], "notes_on_the_results": {"doubts": ["WOF3*, with the layer, moves an atom of the slab by about 1.73 Å, so it doesn't simply lie on the face as that was cut.", "In rev-vdW-DF2 2 of 5 starts of WOF3* on the clean face didn't stay as they were. The lowest of those became WOF2* + F*, 0.30 eV below the given state, which may be short-lived.", "F*, with the layer, moves an atom of the slab by about 1.6 Å, so it doesn't simply lie on the face as that was cut.", "The top, with the layer, moves an atom of the slab by about 1.76 Å, so it doesn't simply lie on the face as that was cut."]}, "run_times": ["a search for a fragment's layers with the learned potential PET-MAD (113 atoms): 4,256 s on 16 vCPUs (AMD EPYC).", "anneals by molecular dynamics, and relaxations with a learned potential, and not DFT (100 atoms): 118 s on one shared H100.", "relaxations with a learned potential, and not DFT (100 atoms): 2 s on one shared H100.", "rev-vdW-DF2 relaxation of a slab in our DFT code, 3 runs (100 atoms): 112 to 137 s each on 16 vCPUs (AMD EPYC).", "rev-vdW-DF2 single point on a slab in our DFT code, with a search for lower electronic states, 3 runs (100 to 105 atoms): 46 to 489 s each on 16 vCPUs (AMD EPYC, Intel Xeon).", "a search for a fragment's poses with the learned potential PET-MAD (89 atoms): 938 s on 16 vCPUs (AMD EPYC).", "a search for a step's saddles with the learned potential PET-MAD, 2 runs (89 to 105 atoms): 1,452 to 1,513 s each on 16 vCPUs (AMD EPYC).", "a search for a fragment's poses among spectators with the learned potential PET-MAD (105 atoms): 1,061 s on 16 vCPUs (AMD EPYC).", "rev-vdW-DF2 search for a saddle and its ends in our DFT code, with the learned potential PET-MAD choosing the steps (105 atoms): 611 s on 16 vCPUs (Intel Xeon).", "r²SCAN+rVV10 single point on a slab in our DFT code, with a search for lower electronic states, 2 runs (100 to 105 atoms): 146 to 367 s each on 16 vCPUs (AMD EPYC, Intel Xeon).", "optB88-vdW single point on a slab in our DFT code, with a search for lower electronic states, 2 runs (100 to 105 atoms): 60 to 65 s each on 16 vCPUs (AMD EPYC).", "RPBE single point on a slab in our DFT code, with a search for lower electronic states, 2 runs (100 to 105 atoms): 37 to 41 s each on 16 vCPUs (AMD EPYC).", "rev-vdW-DF2 force constants of an adsorbate by finite differences in our DFT code (105 atoms): 492 s on 16 vCPUs (AMD EPYC)."]}